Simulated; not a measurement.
{"formula": "TlMnScSe3", "space_group": "Cmcm", "property": "magnetic ordering temperature, exchange couplings and magnons", "method": {"name": "r²SCAN linear response, with a classical Monte Carlo", "program": "The DFT code and UppASD 6.0.2"}, "notes": ["The spins are turned slightly, with all the electrons free to relax, and the energy is mapped on E = −Σ J e·e over pairs of unit vectors, so a positive J favours parallel spins.", "The Curie–Weiss temperature is much rougher than an ordering temperature, and can have the wrong sign where couplings compete.", "A coupling's neighbours are the number of such pairs that an atom of its first site has, on average.", "With the same couplings, quantum spins S would have mean-field and Curie–Weiss temperatures (S + 1)/S times as large as these classical ones.", "The values leave out spin–orbit coupling.", "The remaining notes are on the crystal's structure and ground state.", "Without a U, the gap in r²SCAN+rVV10 of a compound with moments on an open d shell can be several times too narrow.", "r²SCAN+rVV10 can choose the wrong magnetic order, or give one to a crystal that really has none."], "caution": "Some of these results are doubtful; see the notes after them.", "structure": {"cell": {"a": 3.945, "b": 14.312, "c": 10.529}, "sites": [["Tl", "4c", 0, 0.2554, 0.25], ["Mn", "4c", 0, 0.5472, 0.25], ["Sc", "4a", 0, 0, 0], ["Se", "4c", 0, 0.9397, 0.25], ["Se", "8f", 0, 0.3718, 0.5446]], "relaxed_in": "r²SCAN+rVV10", "starting_structure": "a calculated one from the Alexandria database"}, "values": {"neel_temperature_K": 149, "mean_field_temperature_K": 324, "curie_weiss_temperature_K": -433, "model_keeps_the_order": true, "magnon_bandwidth_meV": 40, "fastest_magnon_speed_km_per_s": 24, "mean_spins_with_what_they_induce_μB": {"Mn": 4.85}, "chief_couplings": [{"pair": "Mn–Mn", "distance_Å": 3.95, "neighbours": 2, "spins": "opposed", "J_meV": -25.5}, {"pair": "Mn–Mn", "distance_Å": 5.44, "neighbours": 2, "spins": "parallel", "J_meV": -5.2}, {"pair": "Mn–Mn", "distance_Å": 6.72, "neighbours": 4, "spins": "opposed", "J_meV": -10.5}, {"pair": "Mn–Mn", "distance_Å": 7.42, "neighbours": 4, "spins": "half opposed", "J_meV": -0.8}, {"pair": "Mn–Mn", "distance_Å": 8.08, "neighbours": 4, "spins": "half opposed", "J_meV": -1.3}]}, "ground_state": {"method": "r²SCAN+rVV10", "program": "dft", "energy_above_hull_meV_per_atom": 30, "magnetic_order": "antiferromagnetic"}, "notes_on_the_results": {"notes": ["In this calculation it is an insulator.", "All of one atom's couplings add up to: Mn +83.6 meV. In such a sum each counts as positive where it favours this order. The model fades them out between 7 and 14 Å, and each sum is of the faded ones, though the chief couplings are given whole. In the model, parallel spins lie 98 meV per spin above this order, with the structure held.", "This order isn't quite stable in the model, but cooling it in UppASD finds nothing that is lower by a thousandth of its energy.", "In one direction its order has next to no stiffness, since its layers or chains are hardly coupled or since couplings cancel, and a lone layer or chain of such spins never quite orders. So the Monte Carlo's figure is only an estimate: the temperature at which the order spreads across the finite sample that was simulated, or across one of its layers. Whether and where the real crystal orders would depend on its anisotropy and on quantum fluctuations, which are left out.", "The magnons are from linear spin-wave theory without anisotropy. The long waves' speed in the slowest direction couldn't be settled.", "The response is on a k-mesh of 32 points, with a smearing of 0.05 eV.", "For Cr, Mn, Fe and Ni, r²SCAN's couplings are usually too strong (judging by Alaei et al., arXiv:2504.15764). Classical spins order too low, which partly hides that in the temperature."]}, "run_times": {"this_property": ["r²SCAN single point (24 atoms, 36 k-points, spin-polarised, light settings): 13 s on 16 vCPUs (AMD EPYC).", "r²SCAN single point with exchange couplings (24 atoms, 32 k-points, spin-polarised): 6.7 min on 16 vCPUs (Intel Xeon).", "UppASD, classical Heisenberg Monte Carlo temperature scan with the model's ground state and spin waves (4 spins and 144 couplings per cell, supercells of some thousands of spins): 2.4 min on 2 vCPUs (AMD EPYC).", "Together these used 1.9 vCPU-hours."]}}